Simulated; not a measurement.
{"formula": "Nb2OF8", "space_group": "P2/c", "property": "point defect", "of": {"defect": "interstitial Nb"}, "method": {"name": "r²SCAN+rVV10 supercell at one k-point, searched from several starting structures in PBEsol, corrected for its size, and set against HSE06's band edges", "program": "VASP 6.6.1, with our DFT code for the band edges and the permittivity, and pydefect 0.10.1 for the correction"}, "notes": ["Charges from +5 to −1 were calculated, in a supercell of 88 atoms whose images lie 9.9 Å apart. There, at one mean-value k-point, away from Γ, VASP relaxed 15 defect structures with PBEsol, and then, with r²SCAN+rVV10, the best at each charge that the defect held. A relaxation stops, often at its first step in the second functional, once it is predicted to gain under 4 meV more in the first or 8 meV in the second, and that gain is counted. One that runs out of steps may have up to 50 meV left. The size correction (after Kumagai and Oba) uses a static permittivity of 5.1 to 8.0 by axis.", "Each charge's spin was chosen at a k-point that splits degenerate levels, and in PBEsol unless another came close there, so a higher one may be the true one. Only its likeliest places were calculated, so a lower one may have been missed. Only the nearest neighbours are listed, so longer bonds may be left out.", "The remaining notes are on the crystal's structure and ground state.", "In a wide-gap oxide of Ti, V, Nb, Ta, Mo or W, the gap in r²SCAN+rVV10 is typically 0 to 15% below the measured edge of absorption, by our tests."], "caution": "Some of these results are doubtful; see the notes after them.", "values": {"stable_charges": null, "transition_levels": null}, "structure": {"cell": {"a": 8.514, "b": 4.965, "c": 15.336, "beta": 105.94}, "sites": [["Nb", "4g", 0.036, 0.0937, 0.1538], ["Nb", "4g", 0.422, 0.2376, 0.6197], ["O", "4g", 0.2048, 0.06, 0.6277], ["F", "2e", 0, 0.8149, 0.25], ["F", "2f", 0.5, 0.9249, 0.25], ["F", "4g", 0.0197, 0.4261, 0.0987], ["F", "4g", 0.1374, 0.069, 0.9286], ["F", "4g", 0.1485, 0.2335, 0.2775], ["F", "4g", 0.3273, 0.3804, 0.5074], ["F", "4g", 0.3518, 0.5175, 0.682], ["F", "4g", 0.3656, 0.3508, 0.8595], ["F", "4g", 0.4642, 0.105, 0.081]], "relaxed_in": "r²SCAN+rVV10", "starting_structure": "a calculated one from the Materials Project"}, "ground_state": {"method": "r²SCAN+rVV10", "program": "our DFT code", "energy_above_hull_meV_per_atom": 42, "magnetic_order": "none"}, "notes_on_the_results": {"notes": ["The band edges are HSE06's, by our DFT code, 6.4 eV apart. Aligned by the mean electrostatic potential, HSE06's valence-band top lies 0.87 eV below r²SCAN+rVV10's, and its conduction-band bottom 0.43 eV above r²SCAN+rVV10's, whose gap is 5.08 eV with the supercell's settings. Unless it is said below, a deep level stays put while those edges move, so its depth changes by that edge's shift.", "The defect's levels aren't settled, since at a charge of +5 the whole cell rearranged. Started from the same rearrangement, the perfect supercell gains nothing that matters in PBEsol, so the rearrangement is the defect's own, and reaches too far for this cell.", "The study goes on without counting those runs of the defect, so none of the numbers below is settled. That leaves no calculated state at a charge of +5, though one there may be stable. It may lie far lower, so any formation energy below may be far too high, and any charge beyond those that were calculated is a guess. As the Fermi level rises through the gap, the defect's charge goes from +4 to +3, then +2, then +1, then 0, then −1. (+4/+3) lies 3.26 eV above the valence-band top and 3.12 eV below the conduction-band bottom. (+3/+2) lies 3.94 eV above the valence-band top and 2.44 eV below the conduction-band bottom. (+2/+1) lies 5.12 eV above the valence-band top and 1.26 eV below the conduction-band bottom. (+1/0) lies 5.23 eV above the valence-band top and 1.15 eV below the conduction-band bottom. (0/−1) lies 5.88 eV above the valence-band top and 0.50 eV below the conduction-band bottom. But one of the defect's orbitals is on the border between those that move with their band edge and those that don't, which leaves its acceptor level (between 5.88 and 6.38 eV above the valence-band top) unsettled.", "At a charge of +3, it has 6 F at 1.94 to 2.17 Å and 1 O at 2.02 Å, and 2 Nb atoms have moved 0.7 to 0.8 Å off their sites. At a charge of +2, with one unpaired electron and 71% of the atoms' spin on one Nb, it has 1 O at 2.06 Å and 6 F at 2.10 to 2.21 Å, and 2 Nb atoms have moved 0.7 Å off their sites. At a charge of +4, with one unpaired electron and 90% of the atoms' spin on two Nb, it has 6 F at 1.89 to 2.18 Å and 1 O at 2.04 Å, and one Nb atom has moved 0.9 Å away from it. At a charge of +1, with two unpaired electrons and 67% of the atoms' spin on two Nb, it has 5 F at 2.03 to 2.15 Å and 1 O at 2.08 Å. At a charge of 0, with one unpaired electron and 52% of the atoms' spin on one Nb, it has 5 F at 2.08 to 2.16 Å and 1 O at 2.18 Å.", "Formation energy, not settled: −3.18 eV with the Fermi level in mid-gap (−15.94 eV at the valence-band top and 1.11 eV at the conduction-band bottom), under the conditions of growth that favour the defect most, with a chemical potential, counted from the element at 0 K, of −1.14 eV for Nb, in equilibrium with solid NbF₅ from the Materials Project and solid Nb₂F₅ from the Materials Project. Under the conditions that favour it least, it costs 6.98 eV more. Where the energy is below zero, the defect would form until it had moved the Fermi level. These energies put the crystal 42 meV per atom above its competing phases of other formulas, so it is taken as level with them, which narrows the chemical potentials' range or fixes them.", "At a charge of +3 the defect can capture a hole from the valence-band top, which frees 3.26 eV. Its luminescence isn't settled, since its levels aren't, so these numbers are only for information. The atoms then move, by 6.5 amu^½ Å in mass-weighted distance, and give 1.76 eV to phonons, so the emission peaks at 1.50 eV. Of that relaxation, 0.63 eV is the correction for the cell's size, mostly for the ions' polarisation beyond it. The motion and its forces are only those within the cell. By the forces that set off that motion, the phonons' mean energy is 52 meV, and so the Huang–Rhys factor is 34. That makes the band 0.71 eV wide at half its height in the cold, and 0.81 eV at 300 K. The two states' parabolas cross 0.32 eV up, which is the classical barrier to capture without light. Any error in HSE06's gap passes into these energies.", "At a charge of +5 at least one starting structure didn't settle, or rearranged the whole cell, and is left out. Where Nb has a partly filled d or f shell, its levels are less sure, since r²SCAN misplaces such a shell. The spin isn't settled, since with no unpaired electrons the charge of +1 lies only about 0.10 eV higher than with two.", "These further numbers aren't settled. A state at a charge of +5 isn't counted, since the whole cell rearranged. If it is counted, then by r²SCAN+rVV10's own states, at +5, +4, +3, +2, +1, 0 and −1, (+5/+3) lies 2.88 eV below the conduction-band bottom. The formation energy in mid-gap is then −3.72 eV, under the conditions of growth that favour the defect most.", "The remaining notes are on the crystal's structure and ground state.", "The crystal's relaxation moved far from the starting structure."], "on_the_method": {"known_error": "This sort of defect wasn't checked systematically, but donors' levels deeper than 0.1 eV were 0.4 eV from measured ones on average, and anion vacancies' 0.6 eV; formation energies were 0.5 eV off for Schottky and Frenkel pairs, nearly all in halides, and a like calculation of neutral oxygen vacancies was 0.8 eV off."}}, "run_times": {"this_property": ["Our DFT code, r²SCAN single point (44 atoms, 18 k-points): 27 s on 4 vCPUs (Intel Xeon 6975P-C).", "Our DFT code, r²SCAN single point (44 atoms, 64 k-points): 20 s on 16 vCPUs (AMD EPYC).", "Our DFT code, r²SCAN single point with band energies, 4 runs (44 atoms): from 12 s (18 k-points, bands at 11 k-points) to 29 s (18 k-points, bands at 60 k-points) on 16 vCPUs, summing to 83 s.", "Our DFT code, HSE06 single point with band energies (44 atoms, 8 k-points, bands at 2 k-points): 2.2 min on 16 vCPUs (AMD EPYC).", "Our DFT code, r²SCAN DFPT Γ-point phonons, permittivity and Born charges with their ground state (44 atoms, 18 k-points, further k-points of its own for the field's response): 3.5 min on 16 vCPUs (Intel Xeon).", "pydefect, finite-size charge corrections, 23 runs: 2 to 3 s each on 4 vCPUs (AMD EPYC), summing to 55 s.", "Its runs, timed or not, include those on the perfect crystal, and any on an element, but not those behind its hull of competing phases."]}}